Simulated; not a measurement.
{"formula": "Co8Ni3", "space_group": "C2/m", "property": "plasma frequency and Fermi velocity", "method": {"name": "r²SCAN", "program": "The DFT code and BoltzTraP2 26.3.1", "known_error": "In our tests on 28 metals, its plasma frequencies missed the measured ones by 13% in the median and were mostly too high, most of all in the magnets Fe and FeSn, at 1.7 and 2.6 times the measured."}, "notes": ["The sums over the Fermi surface are at 300 K, without spin–orbit coupling. The plasma frequency is Drude's, unscreened. All electrons are taken to have one mean free path λ, which isn't calculated. Correlations that make electrons heavier are left out.", "These are the figures of the magnetic order that is given, and can change much with that order.", "The remaining notes are on the crystal's structure and ground state.", "r²SCAN puts the magnetic metals Cr, Fe and Co too low in energy beside many of their compounds, so one that has been made can seem unstable, most of all where that element is among its competing phases.", "r²SCAN can give a metal moments that are too large, or that the real one lacks, and can choose the wrong order."], "caution": "Some of these results are doubtful; see the notes after them.", "structure": {"cell": {"a": 7.753, "b": 3.534, "c": 8.907, "beta": 105.88}, "sites": [["Co", "4i", 0.1819, 0, 0.2733], ["Co", "4i", 0.2726, 0, 0.9088], ["Co", "4i", 0.3627, 0, 0.5452], ["Co", "4i", 0.4536, 0, 0.1819], ["Ni", "2a", 0, 0, 0], ["Ni", "4i", 0.0902, 0, 0.6353]], "relaxed_in": "r²SCAN", "starting_structure": "a calculated one from the Alexandria database"}, "values": {"plasma_frequency_eV": 6.46, "rms_fermi_velocity_1e5_m_per_s": 4.78, "resistivity_times_mean_free_path_1e-16_ohm_m2": 7.86, "lowest_plasma_frequency_eV": 6.36, "highest_plasma_frequency_eV": 6.56, "resistivity_times_mean_free_path_along_best_axis_1e-16_ohm_m2": 6.86, "resistivity_times_mean_free_path_along_worst_axis_1e-16_ohm_m2": 8.62, "spin_polarisation_of_current_percent": 65}, "ground_state": {"method": "r²SCAN", "program": "dft", "energy_above_hull_meV_per_atom": 22, "magnetic_order": "ferromagnetic"}, "notes_on_the_results": {"notes": ["The plasma frequency is 6.56 eV along b, 6.46 at 6° from a and 6.36 at 6° from the normal to the ab plane, with a root mean square of 6.46.", "The resistivity times λ is 6.86 × 10⁻¹⁶ Ω m² along b, 8.34 at 16° from a and 8.62 at 16° from the normal to the ab plane, with a harmonic mean of 7.86.", "The mean plasma frequency is 5.87 eV for the majority spin and 2.69 eV for the minority spin, which add in squares. In these sums the two spins have 0.13 and 0.61 states per eV and atom, with root-mean-square velocities of 10.3 and 2.19 × 10⁵ m/s. With one relaxation time, the current's spin polarisation is 65%, in favour of the majority spin.", "A check of the slopes at some points suggests that the interpolation makes the plasma frequency about 3% too low."]}, "run_times": {"this_property": ["r²SCAN single point with band energies, 53 runs (11 atoms, 800 k-points, spin-polarised): from 38 s (bands at 198 k-points) to 73 s (bands at 335 k-points) on 16 vCPUs (AMD EPYC), summing to 43 min.", "BoltzTraP2, band interpolation and Boltzmann transport, 3 runs (11 atoms, 21 bands): from 42 s (507 irreducible k-points) to 57 s (1,366 irreducible k-points) on 4 vCPUs (Intel Xeon), summing to 2.5 min.", "BoltzTraP2, band interpolation and Boltzmann transport, 2 runs (11 atoms, 22 bands): 83 s (3,634 irreducible k-points) and 8.1 min (10,386 irreducible k-points) on 32 vCPUs.", "Together these used 17 vCPU-hours."]}}